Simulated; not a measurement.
{"formula": "CrHfTiO6", "space_group": "P4_2nm", "property": "orbital make-up of the electronic states", "method": {"name": "r²SCAN+U (U = 1 eV on Cr and 1.4 eV on Ti), with Löwdin's projections of the states", "program": "our DFT code", "known_error": "In our tests on eleven compounds of Cr to Ni, VASP's U, which acts on other orbitals than our DFT code's, gave the d states 1 to 9 points more of the valence edge, in one made the lowest empty state another band's, and moved the d states' centre up by up to 0.4 eV and the anion's p down by up to 0.6 in the five where those were compared, while another choice of orbitals often changes a share by 10 to 60% of itself."}, "notes": ["Our DFT code projects the states on free atoms' orbitals, made orthogonal by Löwdin's method, and our own script averages over energy, so counts and shares are approximate.", "A shell's centre is the mean energy of the middle 80% of its filled states, over all its element's atoms, and its marks are the means around their 10% and 90% points. Its count includes its share of the bonds, so a formally empty shell has one too.", "What a shell has below the lowest energy that is counted, as in the 2s bands of N, O and F, is left out, so its count can be short.", "Energies are from the valence-band top, and states are counted down to −12 eV. A shell may have gaps between its marks, so its centre is a mean and needn't be a level. Weight in a distant band can pull a mark far out, and the centre too.", "The U lowers the filled states of the shell that it acts on and raises the empty ones, so these figures depend on its size.", "The shares of the highest filled and the lowest empty state are means over any states that are degenerate with them. Those within 0.3 eV can differ, since a flatter band nearby can outweigh that state.", "The rest of the states lies in shells that aren't named, such as most elements' outer s, or in no orbital, as between the atoms. Most metals' empty p shells aren't projected on, so their neighbours' counts and shares take in part of that weight.", "These states are calculated without spin–orbit coupling, which would split Hf 5d.", "The remaining notes are on the crystal's structure and ground state.", "r²SCAN+U can choose the wrong magnetic order, or give one to a crystal that really has none."], "caution": "The crystal's structure or ground state is in some doubt; see the notes after the results.", "structure": {"cell": {"a": 4.616, "c": 9.126}, "sites": [["Cr", "2a", 0, 0, 0], ["Hf", "2a", 0, 0, 0.3308], ["Ti", "2a", 0, 0, 0.6694], ["O", "4c", 0.1859, 0.1859, 0.8353], ["O", "4c", 0.2013, 0.2013, 0.1562], ["O", "4c", 0.2083, 0.2083, 0.506]], "relaxed_in": "r²SCAN+U (U = 1 eV on Cr and 1.4 eV on Ti)", "starting_structure": "a calculated one from the Alexandria database"}, "values": {"filled_shells": {"Cr 3d": {"electrons_per_atom": 3.9, "centre_eV": -3.13, "lower_mark_eV": -5.3, "upper_mark_eV": -0.5}, "Hf 5d": {"electrons_per_atom": 1.6, "centre_eV": -3.9, "lower_mark_eV": -5.4, "upper_mark_eV": -1.6}, "Ti 3d": {"electrons_per_atom": 1.8, "centre_eV": -3.75, "lower_mark_eV": -5.3, "upper_mark_eV": -1.6}, "O 2p": {"electrons_per_atom": 4.9, "centre_eV": -2.97, "lower_mark_eV": -5.1, "upper_mark_eV": -1.0}}, "shares_within_0.3_eV_of_the_valence_band_top_percent": {"O 2p": 60, "Cr 3d": 34, "Ti 3d": 2, "Hf 5d": 1, "the rest": 3}, "shares_within_0.3_eV_of_the_conduction_band_bottom_percent": {"Cr 3d": 59, "O 2p": 31, "Ti 3d": 4, "Hf 5d": 3, "the rest": 3}, "shares_of_the_highest_filled_state_percent": {"O 2p": 62, "Cr 3d": 33, "Ti 3d": 1, "Hf 5d": 1, "the rest": 3}, "shares_of_the_lowest_empty_state_percent": {"Cr 3d": 58, "O 2p": 30, "Ti 3d": 5, "Hf 5d": 5, "the rest": 2}, "other_spins_edge_below_the_valence_band_top_eV": 0.2, "other_spins_edge_above_the_conduction_band_bottom_eV": 1.71, "top_and_bottom_have_opposite_spins": false}, "ground_state": {"method": "r²SCAN+U", "program": "our DFT code", "energy_above_hull_meV_per_atom": 90, "magnetic_order": "ferromagnetic"}, "notes_on_the_results": {"notes": ["The remaining notes are on the crystal's structure and ground state.", "The electrons with a U may settle in several states, and this is the lowest that a search found in this cell.", "In our tests on oxides of tetravalent or pentavalent Cr, so narrow a gap in r²SCAN with a U was typically a quarter of HSE06's. So it may be several times too narrow, though the only one that we could set against measurement was too wide."]}, "run_times": {"this_property": ["Our DFT code, r²SCAN+U single point with density of states (18 atoms, 196 k-points, 864-point k-mesh for the density of states, spin-polarised): 69 s on 16 vCPUs (AMD EPYC)."]}}